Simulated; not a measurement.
{"formula": "Ca3Ga3Ge3O14", "space_group": "P321", "property": "Bader charges", "method": {"name": "r²SCAN, with Bader's analysis of the density", "program": "our DFT code", "known_error": "In our tests on over 100 crystals, our DFT code's and VASP's mean charges of an element differed by 0.01 e in the median, and by about 0.3 e at most, in perchlorates, where our DFT code's match a calculation with all the electrons."}, "notes": ["Sites are numbered by element in the order of the structure's list, and are given only where an element's atoms differ by 0.05 e or more.", "A Bader charge is not an oxidation state: in a salt it's usually smaller, and in an alloy it also counts how the atoms share the space.", "Our own script averages the atoms' charges, and gives any maximum of the density on a bond between two like atoms of a non-metal or metalloid to those atoms.", "Electrons between the atoms, as in an electride, count as an atom's unless the density has a maximum there.", "The remaining notes are on the crystal's structure and ground state.", "Without a U, r²SCAN can turn an insulating oxide or halide with moments into a metal.", "r²SCAN can give a metal moments that are too large, or that the real one lacks, and can choose the wrong order."], "caution": "The crystal's structure or ground state is in some doubt; see the notes after the results.", "structure": {"cell": {"a": 8.138, "c": 4.973}, "sites": [["Ca", "3e", 0.4197, 0, 0], ["Ga", "3f", 0.7572, 0, 0.5], ["Ge", "1a", 0, 0, 0], ["Ge", "2d", "1/3", "2/3", 0.4568], ["O", "2d", "1/3", "2/3", 0.802], ["O", "6g", 0.0782, 0.2138, 0.7708], ["O", "6g", 0.1476, 0.6839, 0.3026]], "relaxed_in": "r²SCAN", "starting_structure": "a calculated one from the Materials Project"}, "values": {"mean_charges_e": {"Ca": 1.66, "Ga": 1.97, "Ge": 2.45, "O": -1.3}, "charges_of_unlike_sites_e": {"Ge1": 2.54, "Ge2": 2.41, "O1": -1.33, "O2": -1.25, "O3": -1.35}, "mean_basin_volumes_Å3": {"Ca": 12.4, "Ga": 7.9, "Ge": 7.5, "O": 14.4}}, "ground_state": {"method": "r²SCAN", "program": "our DFT code", "energy_above_hull_meV_per_atom": 97, "magnetic_order": "ferromagnetic"}, "notes_on_the_results": {"notes": ["The remaining notes are on the crystal's structure and ground state.", "The ground state's Fermi level lies about 0.2 eV below a gap of about 3.9 eV, with 1 hole between them for every 23 atoms. A functional without exact exchange, or a high symmetry, can spread out a carrier that the real crystal traps."]}, "run_times": {"this_property": ["Our DFT code, r²SCAN single point with Bader charges (23 atoms, 288 k-points, spin-polarised): 75 s on 16 vCPUs (AMD EPYC)."]}}